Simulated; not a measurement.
{"formula": "Cu2MnGeTe4", "space_group": "I-42m", "property": "orbital make-up of the electronic states", "method": {"name": "r²SCAN+rVV10, with Löwdin's projections of the states", "program": "our DFT code", "known_error": "In our tests on 61 crystals, our DFT code and VASP agreed within 0.05 eV on a centre and 1 point on a share nine times in ten, but another choice of orbitals often changes a share by 10 to 60% of itself, and typically moves a centre by 0.1 eV, or by 0.3 for an early metal's d and 0.7 for a metal's p."}, "notes": ["Our DFT code projects the states on free atoms' orbitals, made orthogonal by Löwdin's method, and our own script averages over energy, so counts and shares are approximate.", "A shell's centre is the mean energy of the middle 80% of its filled states, over all its element's atoms, and its marks are the means around their 10% and 90% points. Its count includes its share of the bonds, so a formally empty shell has one too.", "Energies are from the valence-band top, and states are counted down to −12 eV, or −17 for Ge 4s, Ge 4p, Te 5s and Te 5p. A shell may have gaps between its marks, so its centre is a mean and needn't be a level. Weight in a distant band can pull a mark far out, and the centre too.", "The shares of the highest filled and the lowest empty state are means over any states that are degenerate with them. Those within 0.3 eV can differ, since a flatter band nearby can outweigh that state.", "The rest of the states lies in shells that aren't named, such as most elements' outer s, or in no orbital, as between the atoms. Most metals' empty p shells aren't projected on, so their neighbours' counts and shares take in part of that weight.", "These states are calculated without spin–orbit coupling, which would split Te 5p, and could mix or swap the make-up of the band edges.", "The remaining notes are on the crystal's structure and ground state.", "The ground state's band edges weren't searched for again with spin–orbit coupling, so its gap with that may be too wide. The ground state's two gaps alone don't show whether spin–orbit coupling has inverted the bands.", "r²SCAN+rVV10 can choose the wrong magnetic order, or give one to a crystal that really has none."], "caution": "The crystal's structure or ground state is in some doubt; see the notes after the results.", "structure": {"cell": {"a": 6.079, "c": 11.873}, "sites": [["Cu", "4d", 0, 0.5, 0.25], ["Mn", "2a", 0, 0, 0], ["Ge", "2b", 0, 0, 0.5], ["Te", "8i", 0.2433, 0.2433, 0.3658]], "relaxed_in": "r²SCAN+rVV10", "starting_structure": "a calculated one from the Materials Project"}, "values": {"filled_shells": {"Cu 3d": {"electrons_per_atom": 9.8, "centre_eV": -2.43, "lower_mark_eV": -3.6, "upper_mark_eV": -1.2}, "Mn 3d": {"electrons_per_atom": 5.4, "centre_eV": -3.64, "lower_mark_eV": -4.6, "upper_mark_eV": -1.9}, "Ge 4s": {"electrons_per_atom": 1.5, "centre_eV": -9.68, "lower_mark_eV": -13.0, "upper_mark_eV": -5.6}, "Ge 4p": {"electrons_per_atom": 2.4, "centre_eV": null, "lower_mark_eV": null, "upper_mark_eV": -1.8}, "Te 5s": {"electrons_per_atom": 1.8, "centre_eV": -11.74, "lower_mark_eV": -12.9, "upper_mark_eV": -7.6}, "Te 5p": {"electrons_per_atom": 4.6, "centre_eV": -3.29, "lower_mark_eV": -5.5, "upper_mark_eV": -0.9}}, "shares_within_0.3_eV_of_the_valence_band_top_percent": {"Te 5p": 59, "Cu 3d": 26, "Mn 3d": 9, "Ge 4p": 2, "Te 5s": 1, "the rest": 4}, "shares_within_0.3_eV_of_the_conduction_band_bottom_percent": {"Te 5p": 46, "Mn 3d": 21, "Ge 4s": 17, "Cu 3d": 6, "Ge 4p": 2, "Te 5s": 2, "the rest": 7}, "shares_of_the_highest_filled_state_percent": {"Te 5p": 58, "Cu 3d": 24, "Mn 3d": 11, "Te 5s": 2, "Ge 4p": 1, "the rest": 4}, "shares_of_the_lowest_empty_state_percent": {"Te 5p": 38, "Ge 4s": 20, "Mn 3d": 16, "Te 5s": 10, "Cu 3d": 3, "Ge 4p": 1, "the rest": 12}}, "ground_state": {"method": "r²SCAN+rVV10", "program": "our DFT code", "energy_above_hull_meV_per_atom": 26, "magnetic_order": "antiferromagnetic"}, "notes_on_the_results": {"notes": ["Part of Ge 4p lies far down, among the s bands, which pull its lower mark down to −11.8 eV, and can pull its centre too, which comes out at −5.00 eV, so neither is given as a value.", "The remaining notes are on the crystal's structure and ground state.", "Calculated moments can open a gap as narrow as this crystal's in one that is really a metal, as r²SCAN's do in TaSe₂, though a real gap may also be wider."]}, "run_times": {"this_property": ["Our DFT code, r²SCAN+rVV10 single point with density of states (16 atoms, 6×6×6 k-mesh, 10×10×10 k-mesh for the density of states, spin-polarised): 8.6 min on 16 vCPUs (AMD EPYC)."]}}